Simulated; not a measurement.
{"formula": "Sc2InAl", "space_group": "I4/mmm", "property": "Bader charges", "method": {"name": "r²SCAN, with Bader's analysis of the density", "program": "our DFT code", "known_error": "In our tests on over 100 crystals, our DFT code's and VASP's mean charges of an element differed by 0.01 e in the median, and by about 0.3 e at most, in perchlorates, where our DFT code's match a calculation with all the electrons."}, "notes": ["A Bader charge is not an oxidation state: in a salt it's usually smaller, and in an alloy it also counts how the atoms share the space.", "Our own script averages the atoms' charges, and gives any maximum of the density on a bond between two like atoms of a non-metal or metalloid to those atoms.", "Electrons between the atoms, as in an electride, count as an atom's unless the density has a maximum there.", "The remaining notes are on the crystal's structure and ground state.", "r²SCAN can give a metal moments that are too large, or that the real one lacks, and can choose the wrong order."], "caution": "The crystal's structure or ground state is in some doubt; see the notes after the results.", "structure": {"cell": {"a": 4.406, "c": 8.566}, "sites": [["Sc", "4d", 0, 0.5, 0.25], ["In", "2a", 0, 0, 0], ["Al", "2b", 0, 0, 0.5]], "relaxed_in": "r²SCAN", "starting_structure": "a calculated one from the Alexandria database"}, "values": {"mean_charges_e": {"Sc": 1.26, "In": -1.49, "Al": -1.02}, "mean_basin_volumes_Å3": {"Sc": 13.3, "In": 30.7, "Al": 25.9}}, "ground_state": {"method": "r²SCAN", "program": "our DFT code", "energy_above_hull_meV_per_atom": 17, "magnetic_order": "antiferromagnetic"}, "notes_on_the_results": {"notes": ["The remaining notes are on the crystal's structure and ground state.", "Another structure of this formula, one from Alexandria in space group P4/mmm, lies 8 meV per atom below the crystal."]}, "run_times": {"this_property": ["Our DFT code, r²SCAN single point with Bader charges (8 atoms, 1,600 k-points, spin-polarised): 24 s on 16 vCPUs (Intel Xeon)."]}}